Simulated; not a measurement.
{"formula": "Ba3Ta2S7", "space_group": "Cmmm", "property": "band gap", "method": {"name": "HSE06, without phonons or spin–orbit coupling, but for the values that name the coupling", "program": "dft", "known_error": "In our tests HSE06 closed several narrow gaps, of up to 0.3 eV, and an optical one of 0.75 eV. A zero can also be false where the real crystal has a lower symmetry."}, "notes": ["The calculation keeps the crystal's symmetry, so it could miss a gap that needs orbitals or charges to order, or atoms to pair."], "caution": "The crystal's structure or ground state is in some doubt; see the notes after the results.", "structure": {"cell": {"a": 4.877, "b": 24.931, "c": 4.737}, "sites": [["Ba", "2a", 0, 0, 0], ["Ba", "4i", 0, 0.1835, 0], ["Ta", "4j", 0, 0.4015, 0.5], ["S", "2c", 0.5, 0, 0.5], ["S", "4i", 0, 0.4012, 0], ["S", "4j", 0, 0.0956, 0.5], ["S", "4j", 0, 0.3016, 0.5]], "relaxed_in": "r²SCAN+rVV10", "starting_structure": "a calculated one from the Alexandria database"}, "values": {"band_gap_eV": 0.0, "band_gap_with_spin_orbit_eV": 0.0}, "ground_state": {"method": "r²SCAN+rVV10", "program": "dft", "energy_above_hull_meV_per_atom": 93, "band_gap_eV": 0.0, "band_gap_with_spin_orbit_eV": 0.0, "magnetic_order": "none"}, "notes_on_the_results": {"notes": ["When HSE06 is made self-consistent with spin–orbit coupling, there is still no gap.", "The remaining notes are on the crystal's structure and ground state.", "Another structure of this formula, one from Alexandria in space group I4/mmm, lies 62 meV per atom below the crystal."]}, "run_times": {"this_property": ["HSE06 single point with band energies (12 atoms, 60 k-points, bands at 5 k-points): 34 s on 16 vCPUs (Intel Xeon).", "HSE06 single point (12 atoms, 60 k-points): 30 s on 16 vCPUs (Intel Xeon).", "r²SCAN+SOC single point with band energies (12 atoms, 100 k-points, with a search for the band edges over many further k-points): 26 s on 16 vCPUs (Intel Xeon).", "HSE06+SOC single point with band energies (12 atoms, 60 k-points, bands at 3 k-points): 5.4 min on 32 vCPUs (Intel Xeon).", "r²SCAN single point, 2 runs (12 atoms): 12 s (30 k-points) and 45 s (280 k-points) on 4 vCPUs (Intel Xeon).", "r²SCAN single point with band energies (12 atoms, 168 k-points, bands at 150 k-points): 18 s on 16 vCPUs (Intel Xeon).", "Together these used 3.4 vCPU-hours."]}}